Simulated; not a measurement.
{"formula": "Ba3Nb6Si4O26", "space_group": "P-62m", "property": "elastic stiffness", "method": {"name": "r²SCAN, from the stresses under small strains with the atoms relaxed, at 0 K", "program": "dft", "known_error": "In our tests of r²SCAN on semiconductors and insulators without moments, the bulk modulus was typically 6% from the measured one (167 crystals), and the shear modulus 4%, mostly too high (57)."}, "notes": ["The remaining notes are on the crystal's structure and ground state.", "The gap in r²SCAN is typically 20 to 30% too narrow, by our tests."], "caution": "Some of these results are doubtful; see the notes after them.", "values": {"bulk_modulus_GPa": null, "shear_modulus_GPa": null, "young_modulus_GPa": null, "poisson_ratio": null, "elastically_stable": null, "elastic_constants_GPa": null, "density_g_per_cm3": 4.55}, "structure": {"cell": {"a": 9.05, "c": 7.713}, "sites": [["Ba", "3f", 0.3978, 0, 0], ["Nb", "6i", 0.7619, 0, 0.2565], ["Si", "4h", "1/3", "2/3", 0.2924], ["O", "2d", "1/3", "2/3", 0.5], ["O", "3f", 0.7746, 0, 0], ["O", "3g", 0.7156, 0, 0.5], ["O", "6i", 0.1772, 0, 0.2703], ["O", "12l", 0.1837, 0.696, 0.2138]], "relaxed_in": "r²SCAN", "starting_structure": "a measured one from the Crystallography Open Database"}, "ground_state": {"method": "r²SCAN", "program": "dft", "energy_above_hull_meV_per_atom": 0, "magnetic_order": "none"}, "notes_on_the_results": {"notes": ["Two cells with opposite strains lie on average 1.53 meV per atom lower than they would if their stress were linear in the strain, so the stresses give no reliable elastic constants. That happens where the structure is a shallow saddle at 0 K, so that a small strain of either sign tips its atoms off their places.", "A linear fit to the stresses all the same gives, in GPa, C₁₁ = 236, C₁₂ = 79.9, C₁₃ = 19.9, C₃₃ = 214, C₄₄ = 54.7 (atoms relaxed under strains of about 1%, x along a and y in the plane of a and b). Hill's mean of those gives a bulk modulus of 102 GPa and a shear modulus of 72.7 GPa. These numbers may be far off, and don't count as results."]}, "run_times": {"this_property": ["r²SCAN relaxation in a fixed cell for the elastic constants, 5 runs (39 atoms, 4×4×4 k-mesh): from 42 s (4 steps) to 2.3 min (10 steps) on 16 vCPUs (AMD EPYC), summing to 6.7 min."]}}